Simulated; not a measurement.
{"formula": "MgAu2", "space_group": "Cmcm", "property": "plasma frequency and Fermi velocity", "method": {"name": "r²SCAN", "program": "The DFT code and BoltzTraP2 26.3.1", "known_error": "In our tests on 28 metals, its plasma frequencies missed the measured ones by 13% in the median and were mostly too high, most of all in the magnets Fe and FeSn, at 1.7 and 2.6 times the measured."}, "notes": ["BoltzTraP2 interpolated the bands from 2244 irreducible k-points. The sums over the Fermi surface are at 300 K, without spin–orbit coupling. The plasma frequency is Drude's, unscreened. All electrons are taken to have one mean free path λ, which isn't calculated. Correlations that make electrons heavier are left out."], "structure": {"cell": {"a": 3.898, "b": 12.835, "c": 4.171}, "sites": [["Mg", "4c", 0, 0.094, 0.25], ["Au", "4c", 0, 0.4255, 0.25], ["Au", "4c", 0, 0.7533, 0.25]], "relaxed_in": "r²SCAN", "starting_structure": "a calculated one from the Materials Project"}, "values": {"plasma_frequency_eV": 6.94, "rms_fermi_velocity_1e5_m_per_s": 11.3, "resistivity_times_mean_free_path_1e-16_ohm_m2": 12.0, "lowest_plasma_frequency_eV": 6.53, "highest_plasma_frequency_eV": 7.34, "resistivity_times_mean_free_path_along_best_axis_1e-16_ohm_m2": 11.1, "resistivity_times_mean_free_path_along_worst_axis_1e-16_ohm_m2": 13.0}, "ground_state": {"method": "r²SCAN", "program": "dft", "energy_above_hull_meV_per_atom": 4, "magnetic_order": "none"}, "notes_on_the_results": {"notes": ["The plasma frequency is 7.34 eV along a, 6.94 along c and 6.53 along b, with a root mean square of 6.94. On their own k-mesh, these sums have 0.25 states per eV and atom at the Fermi level.", "The resistivity times λ is 11.1 × 10⁻¹⁶ Ω m² along a, 12.1 along c and 13.0 along b, with a harmonic mean of 12.0."]}, "run_times": {"this_property": ["r²SCAN single point with band energies (6 atoms, 400 k-points, bands at 132 k-points): 14 s on 4 vCPUs (AMD EPYC).", "r²SCAN single point with band energies, 7 runs (6 atoms, 400 k-points): from 7 s (bands at 335 k-points) to 12 s (bands at 1,122 k-points) on 16 vCPUs (AMD EPYC), summing to 68 s.", "BoltzTraP2, band interpolation and Boltzmann transport, 4 runs (6 atoms, 4 bands): from 8 s (132 irreducible k-points) to 33 s (2,244 irreducible k-points) on 4 vCPUs (AMD EPYC), summing to 64 s.", "Together these used 23 vCPU-minutes."]}}